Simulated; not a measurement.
{"formula": "Pd8Zn3As2", "space_group": "Cmmm", "property": "orbital make-up of the electronic states", "method": {"name": "r²SCAN, with Löwdin's projections of the states", "program": "our DFT code", "known_error": "In our tests on 61 crystals, our DFT code and VASP agreed within 0.05 eV on a centre and 1 point on a share nine times in ten, but another choice of orbitals often changes a share by 10 to 60% of itself, and typically moves a centre by 0.1 eV, or by 0.3 for an early metal's d and 0.7 for a metal's p."}, "notes": ["Our DFT code projects the states on free atoms' orbitals, made orthogonal by Löwdin's method, and our own script averages over energy, so counts and shares are approximate.", "A shell's centre is the mean energy of the middle 80% of its filled states, over all its element's atoms, and its marks are the means around their 10% and 90% points. Its count includes its share of the bonds, so a formally empty shell has one too.", "In our tests against measurement (in arXiv:1505.05245 and arXiv:2007.11150), r²SCAN put the d states of Zn and Cd 1.6 to 3.2 eV too high.", "Energies are from the Fermi level, and states are counted down to −12 eV, or −17 for Zn 3d, As 4s and As 4p. A shell may have gaps between its marks, so its centre is a mean and needn't be a level. Weight in a distant band can pull a mark far out, and the centre too.", "Densities of states are of both spins, and are converged to about 5%, except beside narrow peaks and in dips. Those at the Fermi level are averaged over about 0.1 eV, so beside a steep edge they take in its tail.", "The rest of the states lies in shells that aren't named, such as most elements' outer s, or in no orbital, as between the atoms. Most metals' empty p shells aren't projected on, so their neighbours' counts and shares take in part of that weight."], "values": {"filled_shells": {"Pd 4d": {"electrons_per_atom": 9.4, "centre_eV": -3.14, "lower_mark_eV": -5.2, "upper_mark_eV": -1.6}, "Zn 3d": {"electrons_per_atom": 10.0, "centre_eV": -7.3, "lower_mark_eV": -7.7, "upper_mark_eV": -6.5}, "As 4s": {"electrons_per_atom": 1.6, "centre_eV": -11.98, "lower_mark_eV": -13.0, "upper_mark_eV": -3.6}, "As 4p": {"electrons_per_atom": 3.5, "centre_eV": -4.73, "lower_mark_eV": -6.7, "upper_mark_eV": -0.8}}, "states_at_the_fermi_level_per_eV_per_atom": 0.24, "mean_states_per_eV_per_atom_in_ranges_from_the_fermi_level": {"−1.5 to 0 eV": 0.45, "−0.3 to 0 eV": 0.29, "0 to 0.3 eV": 0.23, "0 to 1.5 eV": 0.35}, "shares_at_the_fermi_level_percent": {"Pd 4d": 44, "As 4p": 25, "As 4s": 2, "Zn 3d": 1, "the rest": 28}, "states_at_the_fermi_level_per_eV_per_atom_of_its_element": {"Pd 4d": 0.17, "Zn 3d": 0.006, "As 4s": 0.037, "As 4p": 0.4}}, "structure": {"cell": {"a": 7.269, "b": 13.173, "c": 4.244}, "sites": [["Pd", "4i", 0, 0.1682, 0], ["Pd", "4i", 0, 0.3865, 0], ["Pd", "8q", 0.2252, 0.1183, 0.5], ["Zn", "2c", 0.5, 0, 0.5], ["Zn", "4g", 0.1918, 0, 0], ["As", "4j", 0, 0.2679, 0.5]], "relaxed_in": "r²SCAN", "starting_structure": "a calculated one from the Alexandria database"}, "ground_state": {"method": "r²SCAN", "program": "our DFT code", "energy_above_hull_meV_per_atom": 77, "magnetic_order": "none"}, "notes_on_the_results": {"notes": ["Within 1.5 eV of the Fermi level the density of states, per eV and atom and averaged over about 0.1 eV, is highest (0.84) at the lower end of that range. Within 1.5 eV of the Fermi level it is lowest (0.22) at +0.10 eV."]}, "run_times": {"this_property": ["Our DFT code, r²SCAN single point with density of states (13 atoms, 324 k-points, 1,936-point k-mesh for the density of states): 52 s on 16 vCPUs (Intel Xeon)."]}}